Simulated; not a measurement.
{"formula": "Ni3RhZn", "space_group": "P2_1/m", "property": "electric field gradients and quadrupole couplings", "method": {"name": "r²SCAN", "program": "our DFT code", "known_error": "In our tests on 74 crystals, none a known magnet or with a U, 83 quadrupole couplings lay typically 10% from the measured ones, but small ones can be far off, and in four salts with nearly degenerate d orbitals Fe's Mössbauer splittings were mostly 1.6 to 3 times too large."}, "notes": ["The gradients are for atoms at rest. Vzz is the tensor's principal value of largest size. A coupling is the size of eQVzz/h, for the isotope's tabulated quadrupole moment Q (Stone, IAEA, INDC(NDS)-0833, 2021). A site's number counts its element's sites in the structure's order.", "The gradients are those of the magnetic state, whose order, uneven filling of the orbitals or slight distortion can give a site a gradient or an asymmetry that the structure's symmetry forbids. Where it makes a site's atoms differ, the largest is given. An NQR line leaves out the hyperfine field of that order, which would split it.", "The remaining notes are on the crystal's structure and ground state.", "r²SCAN can give a metal moments that are too large, or that the real one lacks, and can choose the wrong order."], "caution": "Some of these results are doubtful; see the notes after them.", "structure": {"cell": {"a": 4.422, "b": 4.176, "c": 6.711, "beta": 109}, "sites": [["Ni", "2e", 0.0373, 0.25, 0.4017], ["Ni", "2e", 0.6398, 0.25, 0.5936], ["Ni", "2e", 0.8393, 0.25, 0.0024], ["Rh", "2e", 0.2336, 0.25, 0.7958], ["Zn", "2e", 0.4267, 0.25, 0.2048]], "relaxed_in": "r²SCAN", "starting_structure": "a calculated one from the Alexandria database"}, "values": {"sites": {"Ni1": {"Vzz_1e21_V_per_m2": 1.14, "asymmetry": 0.79, "isotope": "61Ni", "quadrupole_coupling_size_MHz": 4.48, "highest_NQR_line_MHz": 2.46}, "Ni2": {"Vzz_1e21_V_per_m2": 0.67, "asymmetry": 0.12, "isotope": "61Ni", "quadrupole_coupling_size_MHz": 2.64, "highest_NQR_line_MHz": 1.32}, "Ni3": {"Vzz_1e21_V_per_m2": 1.39, "asymmetry": 0.38, "isotope": "61Ni", "quadrupole_coupling_size_MHz": 5.46, "highest_NQR_line_MHz": 2.8}, "Rh": {"Vzz_1e21_V_per_m2": 2.21, "asymmetry": 0.07}, "Zn": {"Vzz_1e21_V_per_m2": 0.74, "asymmetry": 0.49, "Vzz_axis": "at 79° to its shortest bond (to Ni)", "isotope": "67Zn", "quadrupole_coupling_size_MHz": 2.17, "highest_NQR_line_MHz": 0.623}}}, "ground_state": {"method": "r²SCAN", "program": "our DFT code", "energy_above_hull_meV_per_atom": 95, "magnetic_order": "ferromagnetic"}, "notes_on_the_results": {"notes": ["The gradient at Ni1, Ni2 and Ni3 is less sure than the known error says. In our repeats of gradients over 0.3 × 10²¹ V/m² that passed our other checks, our DFT code's and VASP's sizes differed by over a quarter at 17 of 48 sites of Ni and 12 of 44 of Ir, against 4% of all others.", "At Ni1, Ni2, Ni3 and Rh, a coarser mesh of k-points may change the gradient by up to a quarter, or by 0.04 × 10²¹ V/m² where it is small."]}, "run_times": {"this_property": ["Our DFT code, r²SCAN single point with electric field gradients, 2 runs (10 atoms, spin-polarised): 3.0 min (1,650 k-points) and 7.4 min (3,528 k-points) on 16 vCPUs (Intel Xeon)."]}}